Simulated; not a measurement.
{"series": "Hf(CH3O)(MeCp)2(CH3)* + H* → Hf(CH3O)(MeCp)(CH3)* + MeCpH* (MeCpH is 1-methylcyclopentadiene, C6H8) (MeCp is methylcyclopentadienyl, C6H7), on the clean faces of conductors", "what_changes": "the face", "about": "These values are gathered from the members' own records, and the series may have further members that aren't given here. A pair of members is compared in the methods that have both. The methods disagree on it if two put it in opposite orders, each by more than any stated margin, and it's otherwise too close to tell if one is within that margin. Signs are counted likewise. A percentage is null where the mean size is within the margin. Agreement between methods doesn't show that they're right.", "quantities": [{"quantity": "the reaction's energy, in eV", "methods_and_checks": ["Plane-wave PAW DFT. rev-vdW-DF2 made the structures and vibrations, from starts that learned potentials proposed, and r²SCAN+rVV10, optB88-vdW and RPBE are single points on those structures. optB88-vdW is close kin to rev-vdW-DF2, so their agreement shows little, and RPBE has no dispersion, so it binds large fragments too weakly. A star marks what is adsorbed. Each fragment is alone in its cell on a clean face, where a film that grows is crowded and rough. Energies are electronic, with no zero-point energy unless they say so. Against 9 binding energies of H, O and small molecules on Ru, Rh and Ir, derived from measurements, the mean absolute error was 0.33 eV (29% of the mean size) in rev-vdW-DF2, 0.49 (43%) in r²SCAN+rVV10, 0.33 (29%) in optB88-vdW and 0.29 (25%) in RPBE. In rev-vdW-DF2, all of them were too strong. RPBE's error is mostly that of NH₃ and two alkanes, which it binds too weakly or not at all. In rev-vdW-DF2, 7 differences between them of over 0.2 eV (0.61 on average) were 25% off, and 100% had the right sign. So rev-vdW-DF2 missed our pass mark (0.2 eV and 25%, with differences under 50% off and 85% right in sign). Trends between faces are barely tested. No measured case had a halogen, a precursor or a large ligand, or was on Mo or a compound. In all 26 whole reactions that were checked against tabulated enthalpies (of metal halides, carbonyls and RuO₄), all four methods put the way from the gaseous precursor to the film too far uphill, by a mean 1.6 to 1.9 eV a molecule (47% to 57% of the mean size). Their spread doesn't show this error, and how it's shared among the steps is unknown."], "members": [{"member": "HfN(100)", "rev-vdW-DF2": -0.26, "r²SCAN+rVV10": -0.31, "optB88-vdW": -0.26, "RPBE": -0.29}, {"member": "HfSi(210)", "rev-vdW-DF2": -0.56, "r²SCAN+rVV10": -0.51, "optB88-vdW": -0.39, "RPBE": -0.39}], "agreement": {"margin": 0.05, "all methods but RPBE": {"on_each_member's_sign": {"agree": 2, "disagree": 0}, "on_each_pair's_order": {"agree": 1, "disagree": 0}}, "all methods": {"on_each_member's_sign": {"agree": 2, "disagree": 0}, "on_each_pair's_order": {"agree": 1, "disagree": 0}}, "r²SCAN+rVV10 against rev-vdW-DF2": {"on_each_member's_sign": {"agree": 2, "disagree": 0}, "on_each_pair's_order": {"agree": 1, "disagree": 0}, "mean_difference": 0.0, "mean_absolute_difference_as_percent_of_the_mean_size": 12.2, "mean_absolute_difference_in_changes_between_members_as_percent_of_their_mean_size": 33.3}, "optB88-vdW against rev-vdW-DF2": {"on_each_member's_sign": {"agree": 2, "disagree": 0}, "on_each_pair's_order": {"agree": 1, "disagree": 0}, "mean_difference": 0.085, "mean_absolute_difference_as_percent_of_the_mean_size": 20.7, "mean_absolute_difference_in_changes_between_members_as_percent_of_their_mean_size": 56.7}, "RPBE against rev-vdW-DF2": {"on_each_member's_sign": {"agree": 2, "disagree": 0}, "on_each_pair's_order": {"agree": 1, "disagree": 0}, "mean_difference": 0.07, "mean_absolute_difference_as_percent_of_the_mean_size": 24.4, "mean_absolute_difference_in_changes_between_members_as_percent_of_their_mean_size": 66.7}}}]}